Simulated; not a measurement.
{"formula": "Hf2GeAs", "space_group": "R-3m", "property": "plasma frequency and Fermi velocity", "method": {"name": "r²SCAN", "program": "The DFT code and BoltzTraP2 26.3.1", "known_error": "In our tests on 28 metals, its plasma frequencies missed the measured ones by 13% in the median and were mostly too high, most of all in the magnets Fe and FeSn, at 1.7 and 2.6 times the measured."}, "notes": ["BoltzTraP2 interpolated the bands from 290 irreducible k-points. The sums over the Fermi surface are at 300 K, without spin–orbit coupling. The plasma frequency is Drude's, unscreened. All electrons are taken to have one mean free path λ, which isn't calculated. Correlations that make electrons heavier are left out."], "structure": {"cell": {"a": 3.824, "c": 18.757}, "sites": [["Hf", "6c", 0, 0, 0.2518], ["Ge", "3a", 0, 0, 0], ["As", "3b", 0, 0, 0.5]], "relaxed_in": "r²SCAN", "starting_structure": "a calculated one from the Alexandria database"}, "values": {"plasma_frequency_eV": 5.32, "rms_fermi_velocity_1e5_m_per_s": 7.47, "resistivity_times_mean_free_path_1e-16_ohm_m2": 13.6, "lowest_plasma_frequency_eV": 5.25, "highest_plasma_frequency_eV": 5.35, "resistivity_times_mean_free_path_along_best_axis_1e-16_ohm_m2": 13.5, "resistivity_times_mean_free_path_along_worst_axis_1e-16_ohm_m2": 13.8}, "ground_state": {"method": "r²SCAN", "program": "dft", "energy_above_hull_meV_per_atom": 26, "magnetic_order": "none"}, "notes_on_the_results": {"notes": ["The plasma frequency is 5.35 eV in the ab plane and 5.25 along c, with a root mean square of 5.32. On their own k-mesh, these sums have 0.38 states per eV and atom at the Fermi level.", "The resistivity times λ is 13.5 × 10⁻¹⁶ Ω m² in the ab plane and 13.8 along c, with a harmonic mean of 13.6."]}, "run_times": {"this_property": ["r²SCAN single point with band energies, 3 runs (4 atoms, 500 k-points): from 9 s (bands at 290 k-points) to 22 s (bands at 320 k-points) on 4 vCPUs, summing to 42 s.", "BoltzTraP2, band interpolation and Boltzmann transport, 2 runs (4 atoms, 5 bands): 10 s (98 irreducible k-points) and 12 s (290 irreducible k-points) on 4 vCPUs (AMD EPYC).", "Together these used 4.3 vCPU-minutes."]}}